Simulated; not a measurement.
{"formula": "MgCd3O4", "space_group": "P-43m", "property": "band gap", "method": {"name": "HSE06, without phonons or spin–orbit coupling, but for the values that name the coupling", "program": "dft", "known_error": "In our tests on 31 oxides and halides of Zn, Cd, Ga, In, Ge, Sn or Sb, HSE06's gap was nearly always narrower than the measured one, by 0.55 eV on average."}, "caution": "The crystal's structure or ground state is in some doubt; see the notes after the results.", "values": {"band_gap_eV": 1.83, "gap_type": "direct", "valence_top_at": "Γ", "conduction_bottom_at": "Γ", "least_direct_gap_eV": 1.83, "band_gap_with_spin_orbit_eV": 1.82}, "structure": {"cell": {"a": 4.938}, "sites": [["Mg", "1a", 0, 0, 0], ["Cd", "3c", 0, 0.5, 0.5], ["O", "4e", 0.2315, 0.2315, 0.2315]], "relaxed_in": "r²SCAN", "starting_structure": "a calculated one from the Alexandria database"}, "ground_state": {"method": "r²SCAN", "program": "dft", "energy_above_hull_meV_per_atom": 110, "band_gap_eV": 0.86, "magnetic_order": "none"}, "notes_on_the_results": {"notes": ["The valence bands are as high at M, to within 0.01 eV.", "The gap with spin–orbit coupling is HSE06's, less the 0.01 eV that the coupling takes from the gap in r²SCAN on this structure.", "The remaining notes are on the crystal's structure and ground state.", "Another structure of this formula, one built by analogy with a form of CaCd₃O₄, in space group Cmmm, lies 49 meV per atom below the crystal."]}, "run_times": {"this_property": ["HSE06 single point (8 atoms, 128 k-points): 13 s on 16 vCPUs (AMD EPYC).", "HSE06 single point with band energies (8 atoms, 128 k-points, bands at 1 k-point): 17 s on 16 vCPUs (AMD EPYC).", "r²SCAN+SOC single point with band energies (8 atoms, 128 k-points, with a search for the band edges over many further k-points): 11 s on 16 vCPUs (AMD EPYC).", "Together these used 11 vCPU-minutes.", "Of these, the runs added for a study of the band edges with spin–orbit coupling (methods run: r²SCAN+SOC) used 2.9 vCPU-minutes.", "A calculation may also rest on runs that weren't added for it."]}}